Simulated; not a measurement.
{"formula": "CoF3", "space_group": "C222", "property": "effective masses", "method": {"name": "r²SCAN+U without spin–orbit coupling or phonons, as the bare bands' conductivity masses, averaged over each edge's carriers at 300 K", "program": "The DFT code and BoltzTraP2 26.3.1"}, "notes": ["A carrier's mass is the harmonic mean over directions.", "The distance to the next band is the least at one k-point, among the states within 0.1 eV of the edge.", "The moments are held in their order, which a real crystal may have lost at 300 K. Another order, even of nearly the same energy, can halve or double a heavy mass.", "Values are capped at 50 mₑ. A heavier mass is only rough, and the interpolation's noise can make it far too light.", "These masses can depend strongly on the U, and with the same U two codes differed by a quarter in one of our tests. Real carriers in such a crystal may hop as small polarons, which are left out.", "The remaining notes are on the crystal's structure and ground state.", "In our tests on five chlorides and bromides, the gap in r²SCAN with a U was up to 1.5 eV too narrow. We have tested no fluoride, whose gap may be several eV too narrow.", "r²SCAN+U can choose the wrong magnetic order, or give one to a crystal that really has none.", "With a U, an order of the d orbitals can distort a crystal far more than it really does."], "caution": "Some of these results are doubtful; see the notes after them.", "structure": {"cell": {"a": 7.595, "b": 15.191, "c": 3.82}, "sites": [["Co", "4g", 0, 0.1246, 0], ["Co", "4g", 0, 0.375, 0], ["F", "2a", 0, 0, 0], ["F", "2b", 0, 0.5, 0], ["F", "4g", 0, 0.2451, 0], ["F", "4h", 0, 0.1204, 0.5], ["F", "4h", 0, 0.3718, 0.5], ["F", "8l", 0.2447, 0.3743, 0.9927]], "relaxed_in": "r²SCAN+U (U = 2.3 eV on Co)", "starting_structure": "a calculated one from the Materials Project"}, "values": {"electron_mass_mₑ": "over 50", "electron_masses_by_direction_mₑ": {"along a": 38, "along c": "over 50", "along b": "over 50"}, "electron_density_of_states_mass_mₑ": 33, "effective_density_of_conduction_states_at_300_K_per_cm3": 4.7e+21, "distance_to_the_next_conduction_band_of_its_spin_eV": 0.0, "hole_mass_mₑ": 12, "hole_masses_by_direction_mₑ": {"along c": 4.0, "along b": "over 50", "along a": "over 50"}, "hole_density_of_states_mass_mₑ": 12, "effective_density_of_valence_states_at_300_K_per_cm3": 1e+21, "distance_to_the_next_valence_band_of_its_spin_eV": 0.06}, "ground_state": {"method": "r²SCAN+U", "program": "dft", "energy_above_hull_meV_per_atom": 23, "magnetic_order": "antiferromagnetic"}, "notes_on_the_results": {"notes": ["Electrons: 38.3 mₑ along a, over 620 along c and over 620 along b, with a harmonic mean of 110. Their density-of-states mass, with all bands and valleys, is 32.7 mₑ. At the edge's own wavevector, the next band of its spin lies 0.07 eV higher. Among the states within 0.1 eV of the edge, that vertical distance falls to zero.", "Holes: 4.02 mₑ along c, 180 along b and 290 along a, with a harmonic mean of 11.6. Their density-of-states mass, with all bands and valleys, is 11.6 mₑ. At the edge's own wavevector, the next band of its spin lies 0.17 eV lower. Among the states within 0.1 eV of the edge, that vertical distance falls to about 0.06 eV.", "The gap of these bands, 2.32 eV, is well under HSE06's, 3.89, but HSE06 can overstate the gaps of such compounds, so either may be the nearer.", "The magnetic cell is twice as large as the crystal's primitive cell. That folds the bands, so the next band can be the same one, brought from another wavevector.", "The remaining notes are on the crystal's structure and ground state.", "The crystal's structure is within 0.1 Å of space group Cmmm.", "The crystal's relaxation began in space group Cmmm with 16 atoms in the primitive cell, and didn't keep that symmetry.", "The crystal lies 23 meV per atom above another structure of this formula, in space group C2/c."], "on_the_method": {"known_error": "We have no test on magnets or on bands as narrow as its electrons' and holes', whose masses depend strongly on the functional and the U, and whose real carriers often hop as small polarons."}}, "run_times": {"this_property": ["r²SCAN+U single point with band energies, 8 runs (32 atoms, 96 k-points, spin-polarised): from 40 s (bands at 1 k-point) to 6.3 min (bands at 160 k-points) on 16 vCPUs (Intel Xeon), summing to 27 min.", "BoltzTraP2, band interpolation and Boltzmann transport (32 atoms, 28 bands, 270 irreducible k-points): 7 s on 4 vCPUs (AMD EPYC).", "Together these used 7.2 vCPU-hours."]}}